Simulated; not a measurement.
{"formula": "K3SbCl7", "space_group": "Cm", "property": "refractive index and optical absorption", "method": {"name": "r²SCAN+rVV10 by independent particles, moved to HSE06's gap, without excitons, local fields, phonons or spin–orbit coupling", "program": "dft", "known_error": "We have no test on magnets, and in our tests on 54 other crystals with direct gaps over 1.2 eV, it missed the refractive index measured below the gap by 3% on average."}, "notes": ["Spin–orbit coupling, which is left out, may change the gap and this spectrum.", "The onsets share the error of HSE06's gap. We have no test on such magnets, and in our tests on 44 magnetic insulators of 3d metals HSE06 missed the measured gap by 0.7 eV on average.", "The remaining notes are on the crystal's structure and ground state.", "r²SCAN+rVV10 can choose the wrong magnetic order, or give one to a crystal that really has none."], "caution": "Some of these results are doubtful; see the notes after them.", "structure": {"cell": {"a": 9.003, "b": 9.973, "c": 7.593, "beta": 105.1}, "sites": [["K", "2a", 0, 0, 0], ["K", "4b", 0.0094, 0.2725, 0.5417], ["Sb", "2a", 0.4821, 0, 0.039], ["Cl", "2a", 0.3262, 0, 0.2861], ["Cl", "2a", 0.6418, 0, 0.8189], ["Cl", "2a", 0.9064, 0, 0.5903], ["Cl", "4b", 0.1463, 0.3126, 0.2078], ["Cl", "4b", 0.3124, 0.1777, 0.8483]], "relaxed_in": "r²SCAN+rVV10", "starting_structure": "a calculated one from the Alexandria database"}, "values": {"refractive_index_at_long_wavelengths": 1.9, "electronic_permittivity": 3.62, "refractive_index_at_589_nm": 1.5, "refractive_index_at_589_nm_by_polarisation": {"at 33° from c": 0.89, "at 10° from b": 1.67, "at 49° from a": 1.77}, "birefringence_at_long_wavelengths": 0.169, "birefringence_at_589_nm": 0.883, "abbe_number": null, "onset_of_direct_absorption_at_1_per_μm_eV": 0.97, "onset_above_band_gap_eV": 0.1, "onset_of_direct_absorption_at_10_per_μm_eV": 0.97, "direct_absorption_at_589_nm_per_μm": 1.4, "efficiency_of_an_ideal_solar_cell_0.5_μm_thick_by_direct_absorption_percent": 10.1}, "ground_state": {"method": "r²SCAN+rVV10", "program": "dft", "energy_above_hull_meV_per_atom": 82, "magnetic_order": "antiferromagnetic", "kind_of_order_is_decided_in_this_method": false}, "notes_on_the_results": {"notes": ["Every transition is moved up by 0.53 eV, which makes the least direct gap 0.97 eV, as in HSE06. The band gap in HSE06 is 0.87 eV, and without phonons nothing is absorbed between the two.", "The transition across r²SCAN+rVV10's least direct gap is weak: its Kane energy 2|p|²/m is 0.07 eV, as a mean over polarisations. No transition at that point up to 3.0 eV higher has a mean Kane energy of 1 eV. But absorption is strong just above that gap, so the transition across the least direct gap doesn't describe the edge.", "Up to 8 eV, the mean ε₂, smoothed by 0.1 eV, has 5 peaks, of which the lowest in energy and the most prominent are 1.8 at 1.9 eV, 3.1 at 4.7 eV, 3.9 at 5.7 eV and 5.0 at 7.7 eV.", "Light of 589 nm lies above the direct gap, so the index there is the real part of a complex one, which we haven't tested and which can change fast with the wavelength. The mean index doesn't rise from 656 nm to 486, where it is 2.11 and 1.87, so it has no Abbe number.", "Sunlight (AM1.5G) offers 52.1 mA/cm² above the band gap of 0.87 eV, of which a film 500 nm thick on a mirror, with no reflection at its front, absorbs 19.7 by direct transitions. With only the radiative loss of a perfect absorber with that gap, a film's efficiency would be 10.1%. That is as uncertain as the absorption near the edge.", "The shift exceeds the gap that it corrects, so the strength of the absorption near the edge is uncertain. Where that absorption is strong, the index is uncertain too, even at long wavelengths. In a magnet one shift for all transitions is crude, and those within an ion's own shell, which colour many such crystals, are missing. If p, d or f levels of Sb form a band edge, spin–orbit coupling mixes them, which can brighten a weak or forbidden transition, though not one that parity forbids.", "The remaining notes are on the crystal's structure and ground state.", "The crystal's relaxation moved far from the starting structure.", "The magnetic order is undecided, since the lowest states are too close to rank with confidence.", "The gap depends on the order: in r²SCAN+rVV10 and on the same k-points, another state, with a net moment of 1.0 μB per formula unit, has a gap that is 0.15 eV narrower.", "In r²SCAN+rVV10, a gap as narrow as this crystal's is often half the real one, or less.", "By the formula's charges, its Sb has a partly filled s shell, so in the real crystal those ions may split into two valences, and have no moments. In our tests the lowest forms of BaBiO₃, SrBiO₃ and BiO₂ had two Bi sites and no moments."]}, "run_times": {"this_property": ["HSE06 single point with band energies (22 atoms, 12 k-points, bands at 7 k-points, spin-polarised): 1.7 min on 32 vCPUs (Intel Xeon).", "r²SCAN+rVV10 single point with independent-particle optics (22 atoms, 64 k-points, 206 bands, k·p interpolation between the k-points, spin-polarised): 5.2 min on 16 vCPUs (Intel Xeon).", "r²SCAN+rVV10 single point with independent-particle optics (22 atoms, 64 k-points, 1 k-point for the optics, 29 empty bands, spin-polarised): 1.8 min on 16 vCPUs (Intel Xeon).", "Together these used 2.8 vCPU-hours."]}}